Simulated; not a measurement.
{"formula": "Ba8NiAgAu2", "space_group": "P2/m", "property": "electric field gradients and quadrupole couplings", "method": {"name": "r²SCAN", "program": "our DFT code", "known_error": "These runs use's own PAW data, which differ from the ground state's."}, "notes": ["The gradients are for atoms at rest. Vzz is the tensor's principal value of largest size. A coupling is the size of eQVzz/h, for the isotope's tabulated quadrupole moment Q (Stone, IAEA, INDC(NDS)-0833, 2021). A site's number counts its element's sites in the structure's order.", "Spin–orbit coupling is left out, which can move the gradients at and beside Au. In our tests it moved some heavy elements' by next to nothing, and Bi's in Bi₂Se₃ by over half.", "At Ba1, Ba2, Ba3, Ni and Ag, a coarser mesh of k-points may change the gradient by up to a quarter, or by 0.04 × 10²¹ V/m² where it is small."], "caution": "Some of these results are doubtful; see the notes after them.", "structure": {"cell": {"a": 7.653, "b": 9.635, "c": 7.809, "beta": 90.44}, "sites": [["Ba", "2m", 0.2717, 0, 0.6936], ["Ba", "2n", 0.2861, 0.5, 0.6771], ["Ba", "4o", 0.2142, 0.2335, 0.1802], ["Ni", "1a", 0, 0, 0], ["Ag", "1b", 0, 0.5, 0], ["Au", "2l", 0.5, 0.245, 0.5]], "relaxed_in": "r²SCAN", "starting_structure": "a calculated one from the Alexandria database"}, "values": {"sites": {"Ba1": {"Vzz_1e21_V_per_m2": 5.33, "asymmetry": 0.77, "isotope": "137Ba", "quadrupole_coupling_size_MHz": 30.4, "highest_NQR_line_MHz": 16.7}, "Ba2": {"Vzz_1e21_V_per_m2": 5.88, "asymmetry": 0.33, "isotope": "137Ba", "quadrupole_coupling_size_MHz": 33.6, "highest_NQR_line_MHz": 17.1}, "Ba3": {"Vzz_1e21_V_per_m2": 4.95, "asymmetry": 0.63, "isotope": "137Ba", "quadrupole_coupling_size_MHz": 28.2, "highest_NQR_line_MHz": 15.0}, "Ni": {"Vzz_1e21_V_per_m2": -0.77, "asymmetry": 0.06, "isotope": "61Ni", "quadrupole_coupling_size_MHz": 3.02, "highest_NQR_line_MHz": 1.51}, "Ag": {"Vzz_1e21_V_per_m2": 2.2, "asymmetry": 0.27}, "Au": {"Vzz_1e21_V_per_m2": 4.7, "asymmetry": 0.81, "Vzz_axis": "along b", "isotope": "197Au", "quadrupole_coupling_size_MHz": 62.2, "highest_NQR_line_MHz": 34.4}}}, "ground_state": {"method": "r²SCAN", "program": "our DFT code", "energy_above_hull_meV_per_atom": 42, "magnetic_order": "none"}, "notes_on_the_results": {"notes": ["By Löwdin's projections in our DFT code, Au's d orbitals hold 9.70 electrons, and dxy + dx²−y² − (dxz + dyz)/2 − dz² is 0.00, with z along the axis of Vzz. These counts move charge from anions to cations, so they compare only between sites with like neighbours, and to about 0.03 electron. A positive imbalance makes Vzz more positive, but uneven p orbitals, which aren't counted, often outweigh it.", "The gradient at Au is less sure than the known error says. Those of linear gold(I) were 11 to 38% too small, and those of square-planar gold(III) up to 1.9 mm/s off, most of all where the measured one is near zero.", "The gradient at Ni is less sure than the known error says. In our repeats of gradients over 0.3 × 10²¹ V/m² that passed our other checks, our DFT code's and VASP's sizes differed by over a quarter at 17 of 48 sites of Ni, against 4% of the sites of most other elements.", "Where the asymmetry is near 1, Vzz's sign and axis say little."]}, "run_times": {"this_property": ["Our DFT code, r²SCAN single point with electric field gradients (12 atoms, 320 k-points): 2.3 min on 4 vCPUs (Intel Xeon).", "Our DFT code, r²SCAN single point with electric field gradients on a coarser k-mesh as a check (12 atoms, 160 k-points): 1.9 min on 4 vCPUs (Intel Xeon).", "Our DFT code, r²SCAN single point (12 atoms, 160 k-points): 30 s on 16 vCPUs (AMD EPYC).", "Together these used 25 vCPU-minutes."]}}